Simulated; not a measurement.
{"formula": "Pd2PtAu9", "space_group": "P4/mmm", "property": "relaxed structure and formation energy", "method": {"name": "r²SCAN", "program": "dft", "known_error": "On alloys and other crystals with few anions or none in our tests, it missed measured formation enthalpies by 0.05 eV per atom and volumes by 1.5% on average. Its competing phases and elements may have used any of our builds. Put on one zero, their energies agreed within 0.13 meV per atom in nine of ten, but about one magnetic run in fifty ended in another state."}, "notes": ["A learned potential took the relaxation's first steps, and DFT finished it. No distortion of lower symmetry was looked for, except any that an order of spins or orbitals brings, so the crystal may be unstable against one.", "The values with spin–orbit coupling rest on a further run, with no atom moved. All the others leave it out.", "The hull is built from a list of measured and predicted phases of these elements, in the same method. Most of those were relaxed by a learned potential and then loosely by DFT, which in a few left the potential's cell as it was.", "In our tests the cohesive energies of 22 transition metals missed by 0.4 eV per atom on average, and a compound carries its elements' errors in proportion.", "The states at the Fermi level are averaged over about 0.1 eV.", "A label such as Au1 counts that element's sites, in the structure's order.", "The formation energy is relative to fcc Pd (ferromagnetic in r²SCAN, unlike the real metal; the moments lower that metal by about 10 meV per Pd atom), fcc Pt and fcc Au.", "Our list of phases has no other structure of this formula, so none was compared."], "values": {"formation_energy_eV_per_atom": -0.048, "energy_above_hull_meV_per_atom": 16, "cohesive_energy_eV_per_atom": 3.77, "band_gap_eV": 0.0, "states_at_fermi_level_per_eV_per_atom": 0.33, "unenhanced_sommerfeld_coefficient_mJ_per_K2_per_mol_of_atoms": 0.78, "density_g_per_cm3": 17.89, "volume_Å3_per_atom": 16.86, "magnetic_order": "none", "formation_energy_with_spin_orbit_eV_per_atom": -0.051, "band_gap_with_spin_orbit_eV": 0.0, "states_at_fermi_level_with_spin_orbit_per_eV_per_atom": 0.35, "dimensions_of_bonding": 3, "is_polar": false, "nearest_neighbours_Å": {"Au–Au": 2.87, "Pd–Au": 2.87, "Pt–Au": 2.88}, "neighbours": {"Pd": "12 Au (4 at 2.87 and 8 at 2.88 Å) [cuboctahedron]", "Pt": "12 Au at 2.88 Å [cuboctahedron]", "Au1": "4 Pt at 2.88 Å and 8 Au at 2.88 Å [cuboctahedron]", "Au2": "8 Au (4 at 2.87 and 4 at 2.88 Å) and 4 Pd at 2.88 Å [cuboctahedron]", "Au3": "8 Au (4 at 2.87 and 4 at 2.88 Å) and 4 Pd at 2.88 Å [cuboctahedron]", "Au4": "2 Pd at 2.87 Å, 8 Au at 2.88 Å and 2 Pt at 2.88 Å [cuboctahedron]"}, "lowest_mixture_of_other_formulas": [{"formula": "PdAu5", "space_group": "Cmmm", "share_of_atoms": 0.75, "formation_energy_eV_per_atom": -0.064, "structure_is_from": "Alexandria"}, {"formula": "PdAu3", "space_group": "I4/mmm", "share_of_atoms": 0.167, "formation_energy_eV_per_atom": -0.092, "structure_is_from": "the Materials Project"}, {"formula": "Pt", "share_of_atoms": 0.083}], "energy_above_that_mixture_meV_per_atom": 16}, "structure": {"cell": {"a": 4.069, "c": 12.221}, "sites": [["Pd", "2g", 0, 0, 0.3333], ["Pt", "1a", 0, 0, 0], ["Au", "1c", 0.5, 0.5, 0], ["Au", "2e", 0, 0.5, 0.5], ["Au", "2h", 0.5, 0.5, 0.3339], ["Au", "4i", 0, 0.5, 0.1673]], "relaxed_in": "r²SCAN", "before_relaxation": {"source": "a calculated one from the Alexandria database", "space_group": "P4/mmm", "cell": {"a": 4.105, "c": 12.339}, "sites": [["Pd", "2g", 0, 0, 0.3333], ["Pt", "1a", 0, 0, 0], ["Au", "1c", 0.5, 0.5, 0], ["Au", "2e", 0, 0.5, 0.5], ["Au", "2h", 0.5, 0.5, 0.3337], ["Au", "4i", 0, 0.5, 0.1671]]}}, "notes_on_the_results": {"notes": ["The relaxed crystal is itself among the listed phases, one from Alexandria.", "No lower state came from starting with parallel spins."]}, "run_times": {"relaxation_and_ground_state": ["The learned potential PET-MAD, first guess at the structure, which DFT may not use (12 atoms): 18 s on 4 vCPUs (AMD EPYC).", "r²SCAN single point, 5 runs (12 atoms): from 16 s (50 k-points, spin-polarised) to 35 s (432 k-points) on 4 vCPUs (Intel Xeon), summing to 2.0 min.", "r²SCAN relaxation (12 atoms, 243 k-points, 8 steps): 19 s on 16 vCPUs (Intel Xeon).", "r²SCAN single point with band energies (12 atoms, 256 k-points, bands at 130 k-points): 34 s on 16 vCPUs (Intel Xeon).", "r²SCAN single point with density of states (12 atoms, 147 k-points, 1,176-point k-mesh for the density of states): 21 s on 16 vCPUs (Intel Xeon).", "r²SCAN+SOC single point with density of states (12 atoms, 147 k-points, 1,176-point k-mesh for the density of states): 23 s on 16 vCPUs (AMD EPYC).", "Together these used 35 vCPU-minutes."]}}